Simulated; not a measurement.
{"formula": "ZrSnTe3", "space_group": "Pnma", "property": "electric field gradients and quadrupole couplings", "method": {"name": "r²SCAN+rVV10", "program": "dft", "known_error": "In our tests on 74 crystals, 83 quadrupole couplings of various elements lay typically 10% from the measured ones, and within 25% four times in five, though small ones can be far off."}, "notes": ["The gradients are for atoms at rest. Vzz is the tensor's principal value of largest size. A coupling is the size of eQVzz/h, for the isotope's tabulated quadrupole moment Q (Stone, IAEA, INDC(NDS)-0833, 2021). A site's number counts its element's sites in the structure's order.", "Spin–orbit coupling is left out, which can move the gradients at and beside Sn and Te. In our tests it moved some heavy elements' by next to nothing, and Bi's in Bi₂Se₃ by over half.", "The remaining notes are on the crystal's structure and ground state.", "The ground state's band edges weren't searched for again with spin–orbit coupling, so its gap with that may be too wide. The ground state's two gaps alone don't show whether spin–orbit coupling has inverted the bands.", "With spin–orbit coupling a gap in r²SCAN+rVV10 is usually too narrow, unless the bands are inverted, so it needn't be nearer the real one than the gap without."], "caution": "The crystal's structure or ground state is in some doubt; see the notes after the results.", "values": {"sites": {"Zr": {"Vzz_1e21_V_per_m2": -3.37, "asymmetry": 0.3, "Vzz_axis": "at 49° to its shortest bond (to Te)", "isotope": "91Zr", "quadrupole_coupling_size_MHz": 14.3, "highest_NQR_line_MHz": 4.22}, "Sn": {"Vzz_1e21_V_per_m2": -7.19, "asymmetry": 0.67}, "Te1": {"Vzz_1e21_V_per_m2": -3.0, "asymmetry": 0.29}, "Te2": {"Vzz_1e21_V_per_m2": 21.5, "asymmetry": 0.12}, "Te3": {"Vzz_1e21_V_per_m2": -23.4, "asymmetry": 0.0}}}, "structure": {"cell": {"a": 10.411, "b": 4.1, "c": 15.469}, "sites": [["Zr", "4c", 0.1569, 0.25, 0.0465], ["Sn", "4c", 0.0573, 0.25, 0.6588], ["Te", "4c", 0.0151, 0.25, 0.8857], ["Te", "4c", 0.1692, 0.25, 0.4809], ["Te", "4c", 0.2647, 0.25, 0.2197]], "relaxed_in": "r²SCAN+rVV10", "starting_structure": "a guess, made by putting other elements into another crystal's structure, and relaxing or resizing it with learned potentials"}, "ground_state": {"method": "r²SCAN+rVV10", "program": "dft", "energy_above_hull_meV_per_atom": 22, "magnetic_order": "none"}, "notes_on_the_results": {"notes": ["The remaining notes are on the crystal's structure and ground state.", "In r²SCAN+rVV10, a gap as narrow as this crystal's is often half the real one, or less."]}, "run_times": {"this_property": ["r²SCAN+rVV10 single point with electric field gradients (20 atoms, 60 k-points): 20 s on 16 vCPUs (AMD EPYC)."]}}